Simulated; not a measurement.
{"formula": "AgCrF4", "space_group": "Cmmm", "property": "magnetic ground state among collinear orders", "method": {"name": "r²SCAN+U (U = 1 eV on Cr)", "program": "dft", "known_error": "On oxides and halides with a U in our tests, it told rightly whether a magnet has a net moment or is an antiferromagnet in 158 of 184, missed measured ordered moments by 0.3 μB on average, and gave an order to 10 of 11 that really have none. Its competing phases and elements may have used any of our builds. Put on one zero, their energies agreed within 0.13 meV per atom in nine of ten, but about one magnetic run in fifty ended in another state."}, "notes": ["The moments are spins alone, and a site's is that within a sphere whose radius is about 0.4 of its atom's shortest bond.", "In our tests on five chlorides and bromides, the gap in r²SCAN with a U was up to 1.5 eV too narrow. We have tested no fluoride, whose gap may be several eV too narrow."], "caution": "Some of these results are doubtful; see the notes after them.", "structure": {"cell": {"a": 7.428, "b": 7.587, "c": 3.022}, "sites": [["Ag", "2a", 0, 0, 0], ["Cr", "2c", 0.5, 0, 0.5], ["F", "4h", 0.2478, 0, 0.5], ["F", "4i", 0, 0.3363, 0]], "relaxed_in": "r²SCAN+U (U = 1 eV on Cr)", "starting_structure": "a calculated one from the Alexandria database"}, "values": {"magnetic_order": "ferromagnetic", "kind_of_order_is_decided_in_this_method": false, "net_moment_μB_per_formula_unit": 3.0, "magnetisation_T": 0.41, "site_moments_μB": {"Cr": 2.38}, "list_of_orders": [{"order": "spins opposed in none of the Cr–Cr pairs at 3.02 Å, half at 5.31 Å and all at 7.43 Å", "energy_meV_per_magnetic_atom": -0.1}, {"order": "spins opposed in none of the Cr–Cr pairs at 3.02 Å, 1/4 at 5.31 Å and half at 7.43 Å", "energy_meV_per_magnetic_atom": -0.1}, {"order": "parallel spins", "energy_meV_per_magnetic_atom": 0}, {"order": "spins opposed in none of the Cr–Cr pairs at 3.02 Å, 3/4 at 5.31 Å and half at 7.43 Å", "energy_meV_per_magnetic_atom": 0.1}, {"order": "spins opposed in all of the Cr–Cr pairs at 3.02 Å, half at 5.31 Å and all at 7.43 Å", "energy_meV_per_magnetic_atom": 7.6}]}, "ground_state": {"method": "r²SCAN+U", "program": "dft", "energy_above_hull_meV_per_atom": 62}, "notes_on_the_results": {"notes": ["By their coarse meshes of k-points, the list's energies can be several meV off.", "Another structure of this formula, one from OQMD in space group Pmna, lies 32 meV per atom below the crystal.", "The magnetic order is undecided, since the lowest states are too close to rank with confidence. One of them has opposed spins and no net moment, and the values are for another.", "No state is clearly lower than this one, of those found from 12 collinear starts. The list's distances and energies, per Cr, are from rougher runs with fewer k-points, on the structure relaxed from parallel spins. With the full k-points, and relaxed only where that promised a gain, the best other state lies 0.1 meV per Cr lower. That is so slight that parallel spins are shown by convention. The gap depends on the order: in r²SCAN+U and on the same k-points, another state, with opposed spins and no net moment, has a gap that is 0.30 eV wider. The list leaves out further states, from +0.1 up."]}}